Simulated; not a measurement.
{"formula": "Gd2FeCoSi2", "space_group": "P-4m2", "property": "plasma frequency and Fermi velocity", "method": {"name": "r²SCAN", "program": "The DFT code and BoltzTraP2 26.3.1", "known_error": "In our tests on 28 metals, its plasma frequencies missed the measured ones by 13% in the median and were mostly too high, most of all in the magnets Fe and FeSn, at 1.7 and 2.6 times the measured."}, "notes": ["BoltzTraP2 interpolated the bands from 180 irreducible k-points. The sums over the Fermi surface are at 300 K, without spin–orbit coupling. The plasma frequency is Drude's, unscreened. All electrons are taken to have one mean free path λ, which isn't calculated. Correlations that make electrons heavier are left out.", "These are the figures of the magnetic order that is given, and can change much with that order.", "The remaining notes are on the crystal's structure and ground state.", "r²SCAN puts the magnetic metals Cr, Fe and Co too low in energy beside many of their compounds, so one that has been made can seem unstable, most of all where that element is among its competing phases.", "r²SCAN can give a metal moments that are too large, or that the real one lacks, and can choose the wrong order."], "values": {"plasma_frequency_eV": 3.15, "rms_fermi_velocity_1e5_m_per_s": 3.16, "resistivity_times_mean_free_path_1e-16_ohm_m2": 16.4, "lowest_plasma_frequency_eV": 2.48, "highest_plasma_frequency_eV": 3.44, "resistivity_times_mean_free_path_along_best_axis_1e-16_ohm_m2": 14.0, "resistivity_times_mean_free_path_along_worst_axis_1e-16_ohm_m2": 25.6, "spin_polarisation_of_current_percent": 24}, "structure": {"cell": {"a": 4.029, "c": 6.643}, "sites": [["Gd", "2g", 0, 0.5, 0.3215], ["Fe", "1a", 0, 0, 0], ["Co", "1b", 0.5, 0.5, 0], ["Si", "2g", 0, 0.5, 0.8198]], "relaxed_in": "r²SCAN", "starting_structure": "a calculated one from the Open Quantum Materials Database"}, "ground_state": {"method": "r²SCAN", "program": "dft", "energy_above_hull_meV_per_atom": 59, "magnetic_order": "ferrimagnetic"}, "notes_on_the_results": {"notes": ["The plasma frequency is 3.44 eV in the ab plane and 2.48 along c, with a root mean square of 3.15.", "The resistivity times λ is 14.0 × 10⁻¹⁶ Ω m² in the ab plane and 25.6 along c, with a harmonic mean of 16.4.", "The mean plasma frequency is 2.48 eV for the majority spin and 1.95 eV for the minority spin, which add in squares. In these sums the two spins have 0.42 and 0.26 states per eV and atom, with root-mean-square velocities of 3.16 and 3.17 × 10⁵ m/s. With one relaxation time, the current's spin polarisation is 24%, in favour of the majority spin."]}, "run_times": {"this_property": ["r²SCAN single point with band energies (6 atoms, 800 k-points, bands at 75 k-points, spin-polarised): 26 s on 4 vCPUs (AMD EPYC).", "r²SCAN single point with band energies, 2 runs (6 atoms, 800 k-points, spin-polarised): 10 s (bands at 180 k-points) and 14 s (bands at 320 k-points) on 16 vCPUs (AMD EPYC).", "BoltzTraP2, band interpolation and Boltzmann transport, 2 runs (6 atoms, 7 bands): 5 s (75 irreducible k-points) and 6 s (180 irreducible k-points) on 4 vCPUs (AMD EPYC).", "Together these used 8.9 vCPU-minutes."]}}